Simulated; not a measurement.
{"formula": "Mo13O33", "space_group": "P1", "property": "effective masses", "method": {"name": "r²SCAN+U without spin–orbit coupling or phonons, as the bare bands' conductivity masses, averaged over each edge's carriers at 300 K", "program": "The DFT code and BoltzTraP2 26.3.1"}, "notes": ["A carrier's mass is the harmonic mean over directions.", "The distance to the next band is the least at one k-point, among the states within 0.1 eV of the edge.", "A density-of-states mass is that of one band with both spins which would hold as many carriers.", "The moments are held in their order, which a real crystal may have lost at 300 K. Another order, even of nearly the same energy, can halve or double a heavy mass.", "These masses can depend strongly on the U, and with the same U two codes differed by a quarter in one of our tests. Real carriers in such a crystal may hop as small polarons, which are left out.", "Coordinates of k are in the reciprocal axes of the conventional cell.", "The remaining notes are on the crystal's structure and ground state.", "The gap in r²SCAN+U may be too narrow, but a U on Mo or W can also open a gap in a crystal that is really a metal.", "r²SCAN+U can choose the wrong magnetic order, or give one to a crystal that really has none.", "With a U, an order of the d orbitals can distort a crystal far more than it really does."], "caution": "Some of these results are doubtful; see the notes after them.", "values": {"electron_mass_mₑ": 9.9, "electron_masses_by_direction_mₑ": {"at 15° from [111]": 8.2, "at 24° from [1−11]": 9.7, "at 23° from [11−1]": 13}, "electron_density_of_states_mass_mₑ": 5.2, "effective_density_of_conduction_states_at_300_K_per_cm3": 2.9e+20, "conduction_bottom_at": "near k = (0.31, −0.09, 0.25)", "distance_to_the_next_conduction_band_of_its_spin_eV": 0.01, "distance_to_the_conduction_bottom_of_the_other_spin_eV": 0.05, "hole_mass_mₑ": 6.1, "hole_masses_by_direction_mₑ": {"at 2° from a": 2.5, "at 4° from the normal to the ac plane": 16, "at 2° from the normal to the ab plane": 29}, "hole_density_of_states_mass_mₑ": 3.0, "effective_density_of_valence_states_at_300_K_per_cm3": 1.3e+20, "valence_top_at": "zone-boundary point k = (0, 0.5, 0)", "distance_to_the_next_valence_band_of_its_spin_eV": 0.11, "distance_to_the_valence_top_of_the_other_spin_eV": 0.14}, "structure": {"cell": {"a": 7.609, "b": 12.477, "c": 15.775, "alpha": 84.64, "beta": 111.19, "gamma": 117.24}, "sites": [["Mo", "1a", 0, 0, 0], ["Mo", "1a", 0.049, 0.1555, 0.5811], ["Mo", "1a", 0.0777, 0.7705, 0.6694], ["Mo", "1a", 0.1035, 0.8972, 0.239], ["Mo", "1a", 0.1956, 0.6756, 0.9153], ["Mo", "1a", 0.2164, 0.4311, 0.8548], ["Mo", "1a", 0.23, 0.8201, 0.4887], ["Mo", "1a", 0.3141, 0.5885, 0.1566], ["Mo", "1a", 0.3166, 0.332, 0.0934], ["Mo", "1a", 0.3909, 0.0976, 0.76], ["Mo", "1a", 0.4196, 0.4919, 0.3953], ["Mo", "1a", 0.4383, 0.2461, 0.336], ["Mo", "1a", 0.4419, 0.4628, 0.6248], ["Mo", "1a", 0.5261, 0.0214, 0.0138], ["Mo", "1a", 0.5421, 0.1481, 0.5799], ["Mo", "1a", 0.5741, 0.7699, 0.6684], ["Mo", "1a", 0.6292, 0.9211, 0.2492], ["Mo", "1a", 0.6898, 0.6699, 0.9131], ["Mo", "1a", 0.7191, 0.432, 0.854], ["Mo", "1a", 0.7397, 0.8278, 0.494], ["Mo", "1a", 0.7893, 0.5686, 0.1516], ["Mo", "1a", 0.8395, 0.3496, 0.0969], ["Mo", "1a", 0.8887, 0.0964, 0.7578], ["Mo", "1a", 0.9155, 0.4893, 0.3951], ["Mo", "1a", 0.9391, 0.4615, 0.6248], ["Mo", "1a", 0.9432, 0.252, 0.3356], ["O", "1a", 0.0087, 0.4792, 0.8617], ["O", "1a", 0.0139, 0.2109, 0.4739], ["O", "1a", 0.0201, 0.5331, 0.1433], ["O", "1a", 0.0603, 0.9529, 0.1278], ["O", "1a", 0.0605, 0.6385, 0.4425], ["O", "1a", 0.0651, 0.2836, 0.8035], ["O", "1a", 0.1196, 0.7156, 0.7769], ["O", "1a", 0.1239, 0.3789, 0.104], ["O", "1a", 0.1244, 0.44, 0.3888], ["O", "1a", 0.128, 0.1188, 0.7206], ["O", "1a", 0.1658, 0.4954, 0.7247], ["O", "1a", 0.1738, 0.8585, 0.3732], ["O", "1a", 0.176, 0.181, 0.0507], ["O", "1a", 0.229, 0.9356, 0.709], ["O", "1a", 0.2308, 0.334, 0.6422], ["O", "1a", 0.2401, 0.2964, 0.3518], ["O", "1a", 0.2427, 0.62, 0.0345], ["O", "1a", 0.2624, 0.0012, 0.9966], ["O", "1a", 0.2794, 0.391, 0.9761], ["O", "1a", 0.2984, 0.0948, 0.3012], ["O", "1a", 0.3014, 0.7731, 0.6324], ["O", "1a", 0.3317, 0.1542, 0.6148], ["O", "1a", 0.3365, 0.8266, 0.9514], ["O", "1a", 0.3546, 0.5295, 0.2734], ["O", "1a", 0.3728, 0.9143, 0.2568], ["O", "1a", 0.3907, 0.3007, 0.2156], ["O", "1a", 0.3921, 0.6249, 0.8974], ["O", "1a", 0.3954, 0.5907, 0.6078], ["O", "1a", 0.3985, 0.9946, 0.5385], ["O", "1a", 0.4533, 0.069, 0.873], ["O", "1a", 0.455, 0.7395, 0.199], ["O", "1a", 0.467, 0.4277, 0.5251], ["O", "1a", 0.4967, 0.8064, 0.5262], ["O", "1a", 0.5047, 0.5389, 0.1447], ["O", "1a", 0.51, 0.4833, 0.861], ["O", "1a", 0.5131, 0.2107, 0.4737], ["O", "1a", 0.5631, 0.6394, 0.4454], ["O", "1a", 0.5644, 0.2848, 0.802], ["O", "1a", 0.575, 0.9677, 0.1305], ["O", "1a", 0.6129, 0.3886, 0.106], ["O", "1a", 0.6215, 0.7154, 0.776], ["O", "1a", 0.6247, 0.4429, 0.3882], ["O", "1a", 0.6256, 0.1155, 0.7224], ["O", "1a", 0.6698, 0.4979, 0.724], ["O", "1a", 0.6729, 0.1819, 0.0527], ["O", "1a", 0.6824, 0.863, 0.3807], ["O", "1a", 0.727, 0.3321, 0.6405], ["O", "1a", 0.7292, 0.9356, 0.7061], ["O", "1a", 0.7367, 0.0049, 0.9962], ["O", "1a", 0.7375, 0.2968, 0.3526], ["O", "1a", 0.7406, 0.6167, 0.0341], ["O", "1a", 0.7804, 0.3946, 0.9761], ["O", "1a", 0.7999, 0.7727, 0.6293], ["O", "1a", 0.8006, 0.0967, 0.3014], ["O", "1a", 0.8192, 0.1544, 0.6167], ["O", "1a", 0.8298, 0.8245, 0.9489], ["O", "1a", 0.8512, 0.5261, 0.2712], ["O", "1a", 0.8848, 0.9133, 0.257], ["O", "1a", 0.893, 0.3053, 0.2168], ["O", "1a", 0.8963, 0.6258, 0.8971], ["O", "1a", 0.8966, 0.9908, 0.5432], ["O", "1a", 0.8977, 0.5911, 0.6079], ["O", "1a", 0.948, 0.06, 0.8701], ["O", "1a", 0.9563, 0.7391, 0.1994], ["O", "1a", 0.9662, 0.4272, 0.5253], ["O", "1a", 0.9999, 0.8081, 0.5264]], "relaxed_in": "r²SCAN+U (U = 2.7 eV on Mo)", "starting_structure": "a calculated one from the Materials Project"}, "ground_state": {"method": "r²SCAN+U", "program": "dft", "energy_above_hull_meV_per_atom": 45, "magnetic_order": "ferrimagnetic", "kind_of_order_is_decided_in_this_method": false}, "notes_on_the_results": {"notes": ["HSE06 puts the conduction bottom at zone-boundary point k = (0.5, −0.5, 0), so the electrons' masses may differ from these.", "HSE06 puts the valence top at zone-boundary point k = (0.5, −0.5, 0), so the holes' masses may differ from these.", "The real crystal may be a metal, without these band edges.", "The remaining notes are on the crystal's structure and ground state.", "The crystal's relaxation began in space group P1 with 46 atoms in the primitive cell, and didn't keep that symmetry.", "The magnetic order is undecided, since the runs disagree on how the lowest states rank.", "A U works against bonds between atoms of Mo or W, and favours moments in their place. In this crystal, atoms of Mo or W have moments, and their polyhedra share edges or faces. Not all such neighbours really bond. But if these do, their moments, their couplings and the gap may be false, and a form with shorter bonds may be more stable. An oxide may also seem much more stable than it is: of 36 with such moments, the U lowered the energy above the hull in 28, and by over 100 meV per atom in 11."], "on_the_method": {"known_error": "We have no test on magnets or on bands as narrow as its electrons' and holes', whose masses depend strongly on the functional and the U, and whose real carriers often hop as small polarons."}}, "run_times": {"this_property": ["r²SCAN+U single point with band energies, 10 runs (92 atoms, 36 k-points, spin-polarised): from 5.2 min (bands at 28 k-points) to 27 min (bands at 160 k-points) on 16 vCPUs, summing to 2.4 h.", "BoltzTraP2, band interpolation and Boltzmann transport (92 atoms, 24 bands, 467 irreducible k-points): 6 s on 4 vCPUs (AMD EPYC).", "Together these used 39 vCPU-hours."]}}